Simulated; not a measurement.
{"formula": "TiAu", "space_group": "Pmma", "property": "Raman spectrum", "method": {"name": "harmonic modes at Γ, from force constants by displacements in r²SCAN", "program": "The DFT code, with our own scripts for the modes and their symmetries", "known_error": "In our tests on 8 metals, half of 23 measured Raman lines were met within 2.1%, but three were 13 to 15% off."}, "notes": ["The lines' areas aren't calculated.", "Scattering by magnons is left out.", "The k-points can move a metal's low modes far: in our tests a denser mesh raised one by half in one metal, and made a large imaginary one real in another.", "The values leave out spin–orbit coupling.", "The remaining notes are on the crystal's structure and ground state.", "r²SCAN can give a metal moments that are too large, or that the real one lacks, and can choose the wrong order."], "caution": "Some of these results are doubtful; see the notes after them.", "values": {"lines_allowed_by_symmetry": 6, "strongest_line_cm-1": null, "strongest_line_percent_of_area": null, "strongest_line_efficiency_1e-9_per_cm_per_sr": null, "total_efficiency_1e-9_per_cm_per_sr": null, "lines": [{"frequency_cm-1": 72, "symmetry": "B3g", "kinetic_energy_and_motion": "Au 100%"}, {"frequency_cm-1": 84, "symmetry": "B2g", "kinetic_energy_and_motion": "Au 75%, Ti 25%"}, {"frequency_cm-1": 105, "symmetry": "Ag", "kinetic_energy_and_motion": "Au 89%"}, {"frequency_cm-1": 121, "symmetry": "B3g", "kinetic_energy_and_motion": "Ti 100%"}, {"frequency_cm-1": 202, "symmetry": "Ag", "kinetic_energy_and_motion": "Ti 89%"}, {"frequency_cm-1": 204, "symmetry": "B2g", "kinetic_energy_and_motion": "Ti 75%, Au 25%"}], "optical_modes_by_where_symmetry_allows_them": {"Raman": "2Ag + 2B2g + 2B3g", "infrared": "B1u + B2u + B3u"}}, "structure": {"cell": {"a": 4.612, "b": 2.971, "c": 4.921}, "sites": [["Ti", "2e", 0.25, 0, 0.18], ["Au", "2f", 0.25, 0.5, 0.6759]], "relaxed_in": "r²SCAN", "starting_structure": "a calculated one from the Materials Project"}, "ground_state": {"method": "r²SCAN", "program": "dft", "energy_above_hull_meV_per_atom": 0, "magnetic_order": "antiferromagnetic"}, "notes_on_the_results": {"notes": ["In r²SCAN the crystal has no gap, so any laser would be in resonance.", "A separate calculation of its harmonic spectrum, by frozen waves, found no imaginary mode at its own wavevectors."]}, "run_times": {"this_property": ["r²SCAN finite-difference Γ-point phonons with their ground state (8 atoms, 672 k-points, spin-polarised): 7.4 min on 16 vCPUs (AMD EPYC)."]}}